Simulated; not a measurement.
{"formula": "Sc", "space_group": "P6_3/mmc", "property": "the elastic constants, and the bulk, shear and Young's moduli", "method": {"name": "small strains, starting from the crystal as relaxed in revPBE", "program": "our DFT code", "run_in": "revPBE", "as_run": ["Our DFT code strained the relaxed crystal, in revPBE."], "in_general": "The cell is strained slightly along each independent direction, its atoms are relaxed, and the elastic constants are read from the stresses, in the ground state's own method and magnetic order. The moduli are Hill's means for a dense polycrystal at 0 K. They say how a perfect crystal gives at first, and nothing of when it yields or breaks. Our DFT code, VASP or ABINIT gives the forces and stresses, and our own scripts fit the constants to them. Outside our DFT code they also relax the atoms, and they correct VASP's stress for its cutoff."}, "notes": ["Our DFT code strained the relaxed crystal, in revPBE."], "values": {"bulk_modulus_in_GPa": 52, "shear_modulus_in_GPa": 29, "Young's_modulus_in_GPa": 73}, "structure": {"cell": {"a": 3.335, "c": 5.282}, "sites": [["Sc", "2c", "1/3", "2/3", 0.25]], "relaxed_in": "revPBE", "starting_structure": "a measured one from the Crystallography Open Database"}, "notes_on_the_results": {"notes": ["Elastic constants in GPa (atoms relaxed under strains of about 2%, x along a and y in the plane of a and b): C₁₁ = 89.5, C₁₂ = 31.7, C₁₃ = 36.5, C₃₃ = 78.5, C₄₄ = 33.6.", "A polycrystal, by Hill's mean: bulk modulus 51.9 GPa, shear modulus 29.1 GPa, Young's modulus 73.5 GPa, Poisson's ratio 0.26."]}, "run_times": {"this_calculation": ["Our DFT code, revPBE relaxation in a fixed cell for the elastic constants, 5 runs (2 atoms, 9,216 k-points, spin-polarised): from 7 s (1 step) to 40 s (3 steps) on 16 vCPUs (AMD EPYC), summing to 99 s."]}}